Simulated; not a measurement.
{"formula": "FrPaO3", "space_group": "Pm-3m", "property": "electric field gradients and quadrupole couplings", "method": {"name": "r²SCAN", "program": "dft", "known_error": "In our tests on 74 crystals, 83 quadrupole couplings of various elements lay typically 10% from the measured ones, and within 25% four times in five, though small ones can be far off."}, "notes": ["The gradients are for atoms at rest. Vzz is the tensor's principal value of largest size. A coupling is the size of eQVzz/h, for the isotope's tabulated quadrupole moment Q (Stone, IAEA, INDC(NDS)-0833, 2021).", "Spin–orbit coupling is left out, which can move the gradients at and beside Pa. In our tests it moved some heavy elements' by next to nothing, and Bi's in Bi₂Se₃ by over half.", "The remaining notes are on the crystal's structure and ground state.", "Nearly all the compounds of Fr from which the hull is built are copies of like elements' compounds, so a missing competing phase is likelier than usual.", "Few compounds of Pa have been made, so a missing competing phase is likelier than usual.", "Where empty 5f levels set the gap, that in r²SCAN can be far narrower than a hybrid functional's, and we haven't tested it against measurement.", "With spin–orbit coupling a gap in r²SCAN is usually too narrow, so it needn't be nearer the real one than the gap without."], "structure": {"cell": {"a": 4.459}, "sites": [["Fr", "1a", 0, 0, 0], ["Pa", "1b", 0.5, 0.5, 0.5], ["O", "3c", 0, 0.5, 0.5]], "relaxed_in": "r²SCAN", "starting_structure": "a guess, made by putting other elements into another crystal's structure, with its cell estimated from like compounds, by learned potentials and a fit to DFT's volumes"}, "values": {"sites": {"Fr": {"Vzz_1e21_V_per_m2": 0.0}, "Pa": {"Vzz_1e21_V_per_m2": 0.0}, "O": {"Vzz_1e21_V_per_m2": 1.52, "asymmetry": 0.0, "Vzz_axis": "along ⟨100⟩ (towards a neighbouring Pa)", "isotope": "17O", "quadrupole_coupling_size_MHz": 0.939, "highest_NQR_line_MHz": 0.282}}}, "ground_state": {"method": "r²SCAN", "program": "dft", "energy_above_hull_meV_per_atom": 0, "magnetic_order": "none"}, "notes_on_the_results": {"notes": ["Among the atoms of O, Vzz lies along 3 different directions.", "By Löwdin's projections, O's p orbital along the axis of Vzz holds 1.55 electrons, and the two across it 1.66 each on average. These counts move charge from anions to cations, so they compare only between sites with like neighbours, and to about 0.03 electron. In our tests an imbalance of under 0.2 electron followed the gradient poorly."]}, "run_times": {"this_property": ["r²SCAN single point with electric field gradients (5 atoms, 500 k-points): 15 s on 4 vCPUs (Intel Xeon).", "r²SCAN single point (5 atoms, 500 k-points): 11 s on 4 vCPUs (Intel Xeon).", "Together these used 1.7 vCPU-minutes."]}}